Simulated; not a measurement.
{"material": "α-In₂Se₃ (fourfold side up) on α-In₂Se₃ (fourfold side down), antiparallel, under a vertical pressure of 8 GPa", "series": ["α-In₂Se₃ (fourfold side up) on α-In₂Se₃ (fourfold side down), antiparallel: the vertical pressure changes"], "method": "Plane-wave PAW DFT in VASP, with static nuclei and a dipole correction, for a free-standing stack. It's relaxed in r²SCAN+rVV10 at 380 eV and 9×9 k-points, and again in each of rev-vdW-DF2, optB86b-vdW and LDA, on that method's own lattice. The lattice is the lone layer's. HSE06-D3(BJ) gives single points on the r²SCAN+rVV10 structures, at 350 eV and 6×6 k-points. Levels are generalised Kohn–Sham ones, on the mesh and the lines of symmetry, or for HSE06 on its mesh and at the main method's edges and valleys. Spin–orbit coupling is left out unless it's named, and starts with spin were tried in r²SCAN+rVV10. Each layer's type of structure is assumed, and it may never have been made in that form. The whole upper layer is shifted along the cell's long diagonal, and at each shift only its mean place in the plane is held. Each stacking keeps its symmetry, which in the hollows is threefold. Barriers and stresses are read from a Fourier series through those energies and slopes. The pressure is a constant force on the outermost atoms, whose work the energies include. Real bilayers switch by moving their walls, so the barrier gives no coercive field. Where a gap is closed, or so small that the smearing lets charge cross it, those k-points are too few. So unless a doubt says otherwise, the levels there, and any step and moved electrons, are from single points with 30×30 k-points and a smearing of 0.01 eV. Two hollows whose steps are subtracted share those settings. A stacking's energy is also from those points if both it and the first hollow have one. The structures, modes, binding energies, sliding curves and barriers keep the usual settings. The FFT grids are set by hand, so that compared runs share them, and VASP warns wherever one is under its accurate size.", "definitions": "In the eclipsed stacking the facing anions lie over each other, and the hollow ones are a third and two thirds of the cell's long diagonal from it. A stacking's letters are its planes' sites from the bottom, with capitals for the anions and a space between layers. Two layers are parallel if the sites run the same way from the first plane of each to its second. The binding energy is against the layers alone on the same lattice, per area of one interface, and a spacing is between the facing planes of atoms. The potential's step is the electrostatic potential in the vacuum above less that below, and so is positive where the dipole points up. An electron's vacuum level is that much higher below than above. The polarisation is the dipole per area, which is ε₀ times the step. The moved electrons are those that cross the middle of a gap as the layers are put together.", "known_errors": ["Against measurements, r²SCAN+rVV10's mean absolute error, as a share of their mean, is 16% for the steps of BN's and four dichalcogenides' parallel stacks of 2 to 6 layers (chiefly Wang et al., arXiv:2108.07659, and Cao et al., arXiv:2407.20303; 14 values, mostly too low; 18% in changes between like cases, with 13 of 16 the right way; mark met); 2.8% for a BN bilayer's steps up to 1.7 GPa (arXiv:2609.30491; 5 values, mostly too high; 13% in changes between like cases, with 10 of 10 the right way; mark met); 6% for the splittings at K between the layers of WSe₂ (2 values; 36% in changes between like cases, with 1 of 1 the right way; mark met); 7% for bilayers' shear modes (10 values, mostly too low; 29% in changes between like cases, with 4 of 4 the right way; mark met); 6% for their breathing modes (7 values, mostly too low; 48% in changes between like cases, with 5 of 5 the right way; mark met); 51% for a shear wall's width in WS₂ (Weston et al., arXiv:1911.12664, who don't define it; 1 value, too high; mark missed); 0.3% for hexagonal layers' lattice constants, against their bulk crystals' (11 values, mostly too high; 2.2% in changes between like cases, with 53 of 53 the right way; mark met); 1.6% for the distances between layers' middles, against their bulk crystals' (13 values, mostly too high; 3.4% in changes between like cases, with 67 of 67 the right way; mark met). The marks are our own, and were set beforehand.", "Barriers and binding energies weren't checked against measurements. In an early sample of these bilayers, the bridge's energy differs from the RPA's by 6% (40 cases, and 30% at worst) in r²SCAN+rVV10, and by 77% (40 cases, mostly above, and 124% at worst) in HSE06-D3(BJ). Neither the RPA nor HSE06-D3(BJ) has its own spacings, on which that energy depends steeply.", "The LDA has no long-range dispersion. Its binding energies in an early sample of bilayers differ from r²SCAN+rVV10's by 34% (144 cases, mostly below, and 50% at worst).", "In an early sample, Quantum ESPRESSO differs from VASP by 7% (47 cases, mostly below, and at worst −9.9 against +1.9 mV) in the step, and 11% (56 cases, mostly below, and 18% at worst) in the bridge's energy. Each such percentage is the sum of the differences' sizes over the sum of the values'. A later case can differ by more than the sample's worst.", "A Janus layer's own step differs between the codes through Quantum ESPRESSO's potentials, which were made for PBE. In one MoSSe layer its step is 11% under VASP's with PseudoDojo's and 5% over with SG15's, while harder potentials move VASP's by under 2%.", "Band edges and gaps weren't checked against measurements. These methods' gaps, HSE06's included, are usually under a free layer's quasiparticle gap.", "Sliding needn't be the easiest way out of a hollow, since a layer of this type can also change into its β form. "], "doubts": ["Some of these results are doubtful; see the notes after them."], "layers_from_the_bottom": [{"layer": "α-In₂Se₃ (fourfold side down)", "structure": "of α-In₂Se₃'s type", "r²SCAN+rVV10": {"own_lattice_constant_A": 4.028, "strain_percent": 0.0, "size_of_its_own_step_V": 1.364}}, {"layer": "α-In₂Se₃ (fourfold side up)", "structure": "of α-In₂Se₃'s type", "r²SCAN+rVV10": {"own_lattice_constant_A": 4.028, "strain_percent": 0.0, "size_of_its_own_step_V": 1.364}}], "symmetry": "The two hollow stackings are each other's mirror images, with the same energy and opposite dipoles. So only the first is listed, and the bridge and the eclipsed stacking have no vertical dipole.", "lattice_constant_A": {"r²SCAN+rVV10": 4.028}, "sliding_between_the_hollows": {"change_in_the_step_from_the_first_to_the_second_mV": {"r²SCAN+rVV10": -127.7, "HSE06-D3(BJ)": -111.9}, "methods_agree_on_that_change's_sign": "yes"}, "r²SCAN+rVV10_along_the_long_diagonal": {"energy_meV_per_cell": [650.62, 0.0], "spacing_A": [3.188, 2.391], "potential's_step_mV": [0.0, 63.9]}, "r²SCAN+rVV10_structure_in_the_first_hollow": {"cell_A": [[3.4881, -2.0138, 0.0], [3.4881, 2.0138, 0.0], [0.0, 0.0, 31.0]], "fractional_positions": {"Se": "0.0000 0.0000 0.2537; 0.3333 0.3333 0.3698; 0.0000 0.0000 0.4613; 0.3333 0.3333 0.5384; 0.6667 0.6667 0.6303; 0.3333 0.3333 0.7464", "In": "0.3333 0.3333 0.2906; 0.6667 0.6667 0.4209; 0.0000 0.0000 0.5792; 0.6667 0.6667 0.7095"}}, "notes_on_the_results": {"doubts": ["In rev-vdW-DF2, rev-vdW-DF2 with spin–orbit coupling, optB86b-vdW and LDA the gap in the first hollow is under 0.15 eV, or closed (bands that overlap can show as a negative gap, or as a small positive one). So small a gap is rough, since the k-mesh and the smearing can move it by a few hundredths of an eV or more.", "A layer's own planes slip into another stacking at these shifts from the eclipsed one, with these energies a cell over the first hollow: in r²SCAN+rVV10 at 1.2 Å (−273 meV), 2.9 Å (−540 meV) and 3.5 Å (−496 meV); in rev-vdW-DF2 at 1.2 Å (−316 meV), 2.9 Å (−659 meV) and 3.5 Å (−622 meV); in optB86b-vdW at 1.2 Å (−334 meV), 2.9 Å (−692 meV) and 3.5 Å (−654 meV); in LDA at 1.1 Å (−325 meV), 2.9 Å (−693 meV) and 3.4 Å (−657 meV). Holding its mean place shears it, which can set that off. Those points are left out below, and where one lies between the hollows no barrier, stress or wall is given. In the hollows the layers may keep their form only by symmetry."]}, "run_times": ["r²SCAN+rVV10 relaxation in VASP, 3 runs (5 atoms): 115 to 255 s each on 8 vCPUs (AMD EPYC, Intel Xeon).", "r²SCAN+rVV10 relaxation in VASP, 20 runs (5 to 10 atoms): 342 to 3,745 s each on 16 vCPUs (AMD EPYC, Intel Xeon).", "r²SCAN+rVV10 single point and bands in VASP (10 atoms): 380 s on 16 vCPUs (AMD EPYC).", "r²SCAN+rVV10 single points in VASP (10 atoms): 638 s on 16 vCPUs (AMD EPYC).", "r²SCAN+rVV10 single points in VASP (10 atoms): 1,255 s on 32 vCPUs (AMD EPYC).", "rev-vdW-DF2 relaxation in VASP, 6 runs (5 to 10 atoms): 88 to 864 s each on 8 vCPUs (AMD EPYC, Intel Xeon).", "rev-vdW-DF2 relaxation in VASP, 8 runs (10 atoms): 329 to 2,095 s each on 16 vCPUs (AMD EPYC).", "rev-vdW-DF2 single point and bands in VASP (10 atoms): 240 s on 16 vCPUs (Intel Xeon).", "rev-vdW-DF2 single point and bands with spin–orbit coupling in VASP, 2 runs (10 atoms): 611 to 1,648 s each on 32 vCPUs (AMD EPYC).", "rev-vdW-DF2 single point and bands in VASP (10 atoms): 206 s on 32 vCPUs (Intel Xeon).", "rev-vdW-DF2 single points in VASP (10 atoms): 410 s on 8 vCPUs (AMD EPYC).", "optB86b-vdW relaxation in VASP, 6 runs (5 to 10 atoms): 81 to 661 s each on 8 vCPUs (AMD EPYC).", "optB86b-vdW relaxation in VASP, 6 runs (10 atoms): 915 to 1,842 s each on 16 vCPUs (AMD EPYC, Intel Xeon).", "optB86b-vdW single point and bands in VASP (10 atoms): 145 s on 16 vCPUs (AMD EPYC).", "optB86b-vdW single point and bands in VASP (10 atoms): 217 s on 32 vCPUs (AMD EPYC).", "optB86b-vdW single points in VASP (10 atoms): 505 s on 8 vCPUs (AMD EPYC).", "LDA relaxation in VASP, 6 runs (5 to 10 atoms): 32 to 531 s each on 8 vCPUs (AMD EPYC).", "LDA relaxation in VASP, 7 runs (10 atoms): 190 to 1,886 s each on 16 vCPUs (AMD EPYC, Intel Xeon).", "LDA single point and bands in VASP (10 atoms): 187 s on 16 vCPUs (AMD EPYC).", "LDA single point and bands in VASP (10 atoms): 143 s on 32 vCPUs (Intel Xeon).", "LDA single points in VASP (10 atoms): 638 s on 8 vCPUs (AMD EPYC).", "HSE06-D3(BJ) single point in VASP, 3 runs (10 atoms): 713 to 2,868 s each on 32 vCPUs (AMD EPYC, Intel Xeon).", "r²SCAN+rVV10 single points with spin in VASP (10 atoms): 483 s on 16 vCPUs (AMD EPYC).", "r²SCAN+rVV10 single points of the layers, together and alone, in VASP (10 atoms): 240 s on 16 vCPUs (AMD EPYC)."]}